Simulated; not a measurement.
{"formula": "SrCaW2O8", "space_group": "I-4m2", "property": "effective masses", "method": {"name": "r²SCAN without spin–orbit coupling or phonons, as the bare bands' conductivity masses, averaged over each edge's carriers at 300 K", "program": "The DFT code and BoltzTraP2 26.3.1", "known_error": "We have no test on bands as narrow as its holes', whose masses depend strongly on the functional, and whose real carriers often hop as small polarons, while in our tests the electrons' masses of 12 semiconductors were 8% off HSE06's."}, "notes": ["A carrier's mass is the harmonic mean over directions.", "The distance to the next band is the least at one k-point, among the states within 0.1 eV of the edge.", "The remaining notes are on the crystal's structure and ground state.", "In a wide-gap oxide of Ti, V, Nb, Ta, Mo or W, the gap in r²SCAN is typically 0 to 15% below the measured edge of absorption, by our tests."], "values": {"electron_mass_mₑ": 1.2, "electron_masses_by_direction_mₑ": {"in the ab plane": 1.3, "along c": 1.1}, "electron_density_of_states_mass_mₑ": 1.2, "effective_density_of_conduction_states_at_300_K_per_cm3": 3.2e+19, "conduction_bottom_at": "Γ", "distance_to_the_next_conduction_band_eV": 0.53, "hole_mass_mₑ": 6.1, "hole_masses_by_direction_mₑ": {"in the ab plane": 5.2, "along c": 9.3}, "hole_density_of_states_mass_mₑ": 9.2, "effective_density_of_valence_states_at_300_K_per_cm3": 7e+20, "valence_top_at": "Γ", "distance_to_the_next_valence_band_eV": 0.0}, "structure": {"cell": {"a": 7.539, "c": 6.753}, "sites": [["Sr", "2a", 0, 0, 0], ["Ca", "2c", 0, 0.5, 0.25], ["W", "2b", 0, 0, 0.5], ["W", "2d", 0, 0.5, 0.75], ["O", "8i", 0.1882, 0, 0.6594], ["O", "8i", 0.3168, 0, 0.0849]], "relaxed_in": "r²SCAN", "starting_structure": "a calculated one from the Alexandria database"}, "ground_state": {"method": "r²SCAN", "program": "dft", "energy_above_hull_meV_per_atom": 63, "magnetic_order": "none"}, "run_times": {"this_property": ["r²SCAN single point with band energies (12 atoms, 45 k-points, bands at 36 k-points): 13 s on 4 vCPUs (AMD EPYC).", "r²SCAN single point with band energies, 4 runs (12 atoms, 45 k-points): from 13 s (bands at 180 k-points) to 27 s (bands at 320 k-points) on 16 vCPUs (AMD EPYC), summing to 71 s.", "BoltzTraP2, band interpolation and Boltzmann transport (12 atoms, 7 bands, 374 irreducible k-points): 7 s on 4 vCPUs (AMD EPYC).", "Together these used 20 vCPU-minutes."]}}